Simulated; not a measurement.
{"formula": "Sc6Pd5Zn", "space_group": "Cmmm", "property": "relaxed structure and formation energy", "method": {"name": "r²SCAN", "program": "dft", "known_error": "On alloys and other crystals with few anions or none in our tests, it missed measured formation enthalpies by 0.05 eV per atom and volumes by 1.5% on average. Its competing phases and elements may have used any of our builds. Put on one zero, their energies agreed within 0.13 meV per atom in nine of ten, but about one magnetic run in fifty ended in another state."}, "notes": ["A learned potential took the relaxation's first steps, and DFT finished it. No distortion of lower symmetry was looked for, except any that an order of spins or orbitals brings, so the crystal may be unstable against one.", "The hull is built from a list of measured and predicted phases of these elements, in the same method. Most of those were relaxed by a learned potential and then loosely by DFT, which in a few left the potential's cell as it was.", "In our tests the cohesive energies of 22 transition metals missed by 0.4 eV per atom on average, and a compound carries its elements' errors in proportion.", "The states at the Fermi level are averaged over about 0.1 eV.", "A label such as Sc1 counts that element's sites, in the structure's order.", "The formation energy is relative to hcp Sc (ferromagnetic in r²SCAN, unlike the real metal; the moments lower that metal by about 40 meV per Sc atom), fcc Pd (ferromagnetic in r²SCAN, unlike the real metal; the moments lower that metal by about 10 meV per Pd atom) and hcp Zn.", "Our list of phases has no other structure of this formula, so none was compared."], "values": {"formation_energy_eV_per_atom": -0.822, "energy_above_hull_meV_per_atom": 5, "cohesive_energy_eV_per_atom": 4.67, "band_gap_eV": 0.0, "states_at_fermi_level_per_eV_per_atom": 0.62, "unenhanced_sommerfeld_coefficient_mJ_per_K2_per_mol_of_atoms": 1.46, "density_g_per_cm3": 6.68, "volume_Å3_per_atom": 17.96, "magnetic_order": "none", "dimensions_of_bonding": 3, "is_polar": false, "nearest_neighbours_Å": {"Sc–Pd": 2.83, "Sc–Zn": 2.87}, "neighbours": {"Sc1": "6 Pd (2 at 2.84, 2 at 2.85 and 2 at 2.87 Å), 2 Zn at 2.87 Å and 6 Sc (1 at 3.28, 4 at 3.30 and 1 at 3.35 Å)", "Sc2": "7 Pd at 2.83 to 2.88 Å, 1 Zn at 2.87 Å and 6 Sc at 3.28 to 3.32 Å", "Pd1": "8 Sc (4 at 2.84 and 4 at 2.87 Å), 4 Pd at 3.31 Å and 2 Zn at 3.32 Å", "Pd2": "8 Sc (2 at 2.83, 4 at 2.85 and 2 at 2.87 Å) and 6 Pd (2 at 3.25, 2 at 3.31 and 2 at 3.32 Å)", "Pd3": "8 Sc (2 at 2.85, 4 at 2.86 and 2 at 2.88 Å), 2 Zn at 3.27 Å and 4 Pd (2 at 3.32 and 2 at 3.33 Å)", "Zn": "8 Sc at 2.87 Å and 6 Pd (4 at 3.27 and 2 at 3.32 Å)"}, "lowest_mixture_of_other_formulas": [{"formula": "ScPd", "space_group": "Pm-3m", "share_of_atoms": 0.5, "formation_energy_eV_per_atom": -0.908, "structure_is_from": "the Materials Project"}, {"formula": "Sc3Pd2Zn", "space_group": "P4/mmm", "share_of_atoms": 0.5, "formation_energy_eV_per_atom": -0.746, "structure_is_from": "OQMD"}], "energy_above_that_mixture_meV_per_atom": 5}, "structure": {"cell": {"a": 4.65, "b": 13.98, "c": 6.632}, "sites": [["Sc", "4k", 0, 0, 0.2472], ["Sc", "8n", 0, 0.3326, 0.2494], ["Pd", "2b", 0.5, 0, 0], ["Pd", "4i", 0, 0.1686, 0], ["Pd", "4j", 0, 0.1646, 0.5], ["Zn", "2c", 0.5, 0, 0.5]], "relaxed_in": "r²SCAN", "before_relaxation": {"source": "a calculated one from the Alexandria database", "space_group": "Cmmm", "cell": {"a": 4.693, "b": 14.089, "c": 6.62}, "sites": [["Sc", "4k", 0, 0, 0.2474], ["Sc", "8n", 0, 0.3329, 0.2495], ["Pd", "2b", 0.5, 0, 0], ["Pd", "4i", 0, 0.1684, 0], ["Pd", "4j", 0, 0.1645, 0.5], ["Zn", "2c", 0.5, 0, 0.5]]}}, "notes_on_the_results": {"notes": ["The relaxed crystal is itself among the listed phases, one from Alexandria.", "No lower state came from starting with parallel or opposed spins."]}, "run_times": {"relaxation_and_ground_state": ["The learned potential PET-MAD, first guess at the structure, which DFT may not use (12 atoms): 8 s on 4 vCPUs (AMD EPYC).", "r²SCAN single point, 10 runs (12 atoms): from 12 s (160 k-points, light settings) to 28 s (144 k-points, spin-polarised, light settings) on 4 vCPUs (AMD EPYC), summing to 3.6 min.", "r²SCAN single point, 3 runs: from 9 s (12 atoms, 144 k-points, spin-polarised, light settings) to 17 s (24 atoms, 80 k-points, spin-polarised, light settings) on 16 vCPUs (AMD EPYC), summing to 39 s.", "r²SCAN relaxation, 2 runs (12 atoms, 4 steps): 14 s (200 k-points) and 23 s (432 k-points) on 16 vCPUs (AMD EPYC).", "r²SCAN single point with band energies (12 atoms, 192 k-points, bands at 188 k-points): 13 s on 16 vCPUs (AMD EPYC).", "Together these used 39 vCPU-minutes."]}}